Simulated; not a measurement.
{"formula": "VFe6Si5", "space_group": "Immm", "property": "orbital make-up of the electronic states", "method": {"name": "r²SCAN, with Löwdin's projections of the states", "program": "our DFT code", "known_error": "In our tests on 61 crystals, our DFT code and VASP agreed within 0.05 eV on a centre and 1 point on a share nine times in ten, but another choice of orbitals often changes a share by 10 to 60% of itself, and typically moves a centre by 0.1 eV, or by 0.3 for an early metal's d and 0.7 for a metal's p."}, "notes": ["Our DFT code projects the states on free atoms' orbitals, made orthogonal by Löwdin's method, and our own script averages over energy, so counts and shares are approximate.", "A shell's centre is the mean energy of the middle 80% of its filled states, over all its element's atoms, and its marks are the means around their 10% and 90% points. Its count includes its share of the bonds, so a formally empty shell has one too.", "Energies are from the Fermi level, and states are counted down to −12 eV, or −17 for V 3d and Si 3p. A shell may have gaps between its marks, so its centre is a mean and needn't be a level. Weight in a distant band can pull a mark far out, and the centre too.", "Densities of states are of both spins, and are converged to about 5%, except beside narrow peaks and in dips. Those at the Fermi level are averaged over about 0.1 eV, so beside a steep edge they take in its tail.", "The rest of the states lies in shells that aren't named, such as most elements' outer s, or in no orbital, as between the atoms. Most metals' empty p shells aren't projected on, so their neighbours' counts and shares take in part of that weight.", "The remaining notes are on the crystal's structure and ground state.", "r²SCAN puts the magnetic metals Cr, Fe and Co too low in energy beside many of their compounds, so one that has been made can seem unstable, most of all where that element is among its competing phases.", "r²SCAN can give a metal moments that are too large, or that the real one lacks, and can choose the wrong order."], "caution": "The crystal's structure or ground state is in some doubt; see the notes after the results.", "values": {"filled_shells": {"V 3d": {"electrons_per_atom": 4.0, "centre_eV": -3.34, "lower_mark_eV": -5.9, "upper_mark_eV": -1.4}, "Fe 3d": {"electrons_per_atom": 7.2, "centre_eV": -2.49, "lower_mark_eV": -5.3, "upper_mark_eV": -1.0}, "Si 3p": {"electrons_per_atom": 2.9, "centre_eV": -5.68, "lower_mark_eV": -9.8, "upper_mark_eV": -2.5}}, "states_at_the_fermi_level_per_eV_per_atom": 0.14, "mean_states_per_eV_per_atom_in_ranges_from_the_fermi_level": {"−1.5 to 0 eV": 0.67, "−0.3 to 0 eV": 0.26, "0 to 0.3 eV": 0.25, "0 to 1.5 eV": 0.86}, "shares_at_the_fermi_level_percent": {"Fe 3d": 71, "V 3d": 14, "Si 3p": 8, "the rest": 7}, "states_at_the_fermi_level_per_eV_per_atom_of_its_element": {"V 3d": 0.23, "Fe 3d": 0.2, "Si 3p": 0.027}}, "structure": {"cell": {"a": 3.913, "b": 5.444, "c": 11.78}, "sites": [["V", "2a", 0, 0, 0], ["Fe", "4h", 0, 0.245, 0.5], ["Fe", "8l", 0, 0.2528, 0.1685], ["Si", "2d", 0.5, 0, 0.5], ["Si", "4i", 0, 0, 0.3319], ["Si", "4j", 0.5, 0, 0.1647]], "relaxed_in": "r²SCAN", "starting_structure": "a guess, made by putting other elements into another crystal's structure, and relaxing or resizing it with learned potentials"}, "ground_state": {"method": "r²SCAN", "program": "our DFT code", "energy_above_hull_meV_per_atom": 7, "magnetic_order": "antiferromagnetic"}, "notes_on_the_results": {"notes": ["Within 1.5 eV of the Fermi level the density of states, per eV and atom and averaged over about 0.1 eV, is highest (1.50) at +1.15 eV. It stays above half of that from +0.43 to +1.43 eV. Within 1.5 eV of the Fermi level it is lowest (0.14) at the Fermi level.", "The remaining notes are on the crystal's structure and ground state.", "In its magnetic order, a distortion strains the crystal by up to 1.6%, which is averaged out in the structure that is given."]}, "run_times": {"this_property": ["Our DFT code, r²SCAN single point with density of states (24 atoms, 245 k-points, 1,521-point k-mesh for the density of states, spin-polarised): 3.5 min on 16 vCPUs (AMD EPYC)."]}}